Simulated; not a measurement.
{"formula": "La2ScHfPt2", "space_group": "Ibam", "property": "plasma frequency and Fermi velocity", "method": {"name": "r²SCAN", "program": "The DFT code and BoltzTraP2 26.3.1", "known_error": "In our tests on 28 metals, its plasma frequencies missed the measured ones by 13% in the median and were mostly too high, most of all in the magnets Fe and FeSn, at 1.7 and 2.6 times the measured."}, "notes": ["BoltzTraP2 interpolated the bands from 6482 irreducible k-points. The sums over the Fermi surface are at 300 K, without spin–orbit coupling. The plasma frequency is Drude's, unscreened. All electrons are taken to have one mean free path λ, which isn't calculated. Correlations that make electrons heavier are left out."], "values": {"plasma_frequency_eV": 3.56, "rms_fermi_velocity_1e5_m_per_s": 3.5, "resistivity_times_mean_free_path_1e-16_ohm_m2": 14.8, "lowest_plasma_frequency_eV": 3.19, "highest_plasma_frequency_eV": 4.08, "resistivity_times_mean_free_path_along_best_axis_1e-16_ohm_m2": 11.9, "resistivity_times_mean_free_path_along_worst_axis_1e-16_ohm_m2": 17.4}, "structure": {"cell": {"a": 6.636, "b": 13.738, "c": 6.626}, "sites": [["La", "8j", 0.2472, 0.1894, 0], ["Sc", "4a", 0, 0, 0.25], ["Hf", "4b", 0.5, 0, 0.25], ["Pt", "8j", 0.2417, 0.4003, 0]], "relaxed_in": "r²SCAN", "starting_structure": "a calculated one from the Alexandria database"}, "ground_state": {"method": "r²SCAN", "program": "dft", "energy_above_hull_meV_per_atom": 0, "magnetic_order": "none"}, "notes_on_the_results": {"notes": ["The plasma frequency is 4.08 eV along b, 3.34 along c and 3.19 along a, with a root mean square of 3.56. On their own k-mesh, these sums have 0.99 states per eV and atom at the Fermi level.", "The resistivity times λ is 11.9 × 10⁻¹⁶ Ω m² along b, 16.4 along c and 17.4 along a, with a harmonic mean of 14.8."]}, "run_times": {"this_property": ["r²SCAN single point with band energies, 17 runs (12 atoms, 147 k-points): from 14 s (bands at 48 k-points) to 3.5 min (bands at 1,081 k-points) on 16 vCPUs (AMD EPYC), summing to 19 min.", "BoltzTraP2, band interpolation and Boltzmann transport, 5 runs (12 atoms, 8 bands): from 6 s (48 irreducible k-points) to 51 s (2,226 irreducible k-points) on 4 vCPUs (AMD EPYC), summing to 80 s.", "BoltzTraP2, band interpolation and Boltzmann transport (12 atoms, 8 bands, 6,482 irreducible k-points): 2.4 min on 32 vCPUs (AMD EPYC).", "Together these used 6.3 vCPU-hours."]}}